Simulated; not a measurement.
{"material": "amorphous Si₈₄Mg₁₆ oxynitride with 30% N", "nominal_atomic_percent": {"Mg": 6.15, "N": 18.46, "O": 43.08, "Si": 32.31}, "how_its_cells_were_made": "The learned potential PET-MAD-S 1.6 cooled 6 melts of about 98 atoms (starting temperature 3900 to 4200 K) at 85 to 92 K/ps, with its pressure corrected to DFT's, to 45% of their starting temperature, and then to 300 K in a few ps. VASP, in r²SCAN+rVV10 without spin, then relaxed each glass's atoms and volume at 0 K. Springs kept the hot anions from pairing. So fast a quench leaves more disorder than a real glass has, and the composition may really crystallise or unmix.", "cell": "Number 3 of 6. One cell's values scatter about the glass's.", "atoms_in_the_cell": {"Mg": 6, "N": 18, "O": 43, "Si": 32}, "structure": {"method": "A learned potential's quench, last relaxed in r²SCAN+rVV10 by our DFT code.", "cubic_cell_side_angstrom": 10.667, "positions_angstrom": {"Mg": [[3.89, 7.69, 3.34], [8.9, 0.72, 8.28], [1.77, 5.92, 4.57], [1.1, 0.98, 7.63], [4.33, 5.46, 6.19], [9.23, 2.38, 2.27]], "N": [[8.77, 4.22, 3.06], [10.5, 6.18, 4.11], [9.54, 2.09, 4.31], [6.88, 5.7, 0.0], [7.04, 1.83, 9.12], [0.57, 4.84, 7.81], [9.02, 4.47, 5.91], [10.02, 2.25, 7.24], [4.72, 8.19, 0.05], [4.53, 3.02, 9.95], [3.18, 9.65, 1.29], [2.19, 2.5, 7.09], [8.6, 4.21, 8.82], [9.51, 1.55, 10.05], [3.08, 1.9, 1.55], [5.8, 8.15, 3.88], [5.94, 0.33, 5.95], [7.68, 10.3, 3.94]], "O": [[1.88, 3.08, 9.67], [9.42, 0.41, 1.85], [7.95, 6.66, 4.77], [4.59, 0.85, 8.18], [5.09, 0.43, 10.55], [5.87, 9.96, 1.94], [4.06, 3.94, 3.03], [2.77, 4.57, 5.45], [2.04, 9.01, 9.6], [5.53, 5.54, 4.37], [1.06, 0.64, 0.56], [7.51, 6.93, 8.36], [1.89, 8.98, 4.9], [1.64, 0.19, 3.1], [1.76, 7.4, 7.12], [6.44, 4.27, 2.16], [0.58, 0.44, 5.62], [8.7, 0.35, 6.31], [2.84, 4.5, 0.88], [2.63, 2.22, 4.3], [5.79, 9.09, 8.0], [4.36, 5.83, 9.96], [10.14, 9.44, 10.59], [9.9, 6.87, 6.65], [4.97, 6.31, 1.89], [5.04, 1.56, 3.62], [7.62, 8.79, 6.34], [0.54, 5.1, 1.75], [3.37, 4.7, 8.04], [2.11, 7.01, 0.5], [8.15, 8.72, 2.18], [0.08, 10.11, 8.22], [5.86, 6.92, 6.39], [3.47, 7.14, 5.3], [8.86, 6.1, 1.58], [3.57, 9.51, 6.77], [4.63, 2.82, 5.89], [0.04, 7.42, 9.02], [7.03, 2.79, 4.91], [8.25, 3.4, 0.68], [10.28, 9.43, 3.77], [5.98, 4.79, 8.24], [2.57, 6.34, 2.88]], "Si": [[8.55, 3.43, 4.59], [4.63, 4.5, 9.09], [6.38, 6.9, 4.8], [6.73, 7.93, 7.37], [4.85, 9.79, 0.74], [5.39, 6.57, 0.29], [7.46, 10.25, 5.6], [2.71, 8.29, 6.13], [8.3, 2.72, 9.83], [9.0, 9.89, 2.93], [3.03, 3.05, 0.2], [9.91, 5.48, 2.71], [9.88, 1.43, 5.77], [1.94, 3.78, 8.14], [2.24, 0.39, 1.61], [2.93, 8.35, 0.12], [7.79, 4.85, 1.4], [10.14, 0.37, 0.31], [0.94, 10.15, 4.35], [6.76, 9.17, 3.01], [2.96, 2.98, 5.71], [5.23, 4.99, 2.84], [7.35, 5.4, 9.02], [0.4, 8.98, 9.32], [2.0, 5.73, 1.51], [3.72, 2.36, 3.09], [0.44, 6.58, 7.69], [5.71, 1.87, 5.11], [4.96, 10.3, 7.22], [5.43, 1.58, 9.43], [9.37, 6.07, 5.34], [9.69, 3.92, 7.44]]}}, "density": {"method": "The volume that VASP's r²SCAN+rVV10 gave after the learned potential's quench.", "known_error": "It was 4% from the measured density (root mean square) in 45 oxide glasses and dense films.", "g_per_cm3": 2.72}, "thermal_conductivity": {"method": "Calculated by the harmonic theory of Allen and Feldman, in r²SCAN+rVV10 without spin, by our plane-wave PAW DFT code. That relaxed the cell's atoms again at its volume, to 0.003 eV/Å, and found its force constants by perturbation theory, at 500 eV and Γ. They were interpolated to 4×4×4 wavevectors, with the long-ranged forces of the Born charges. A mode's diffusivity sums its couplings to the others by the heat flux, and we gave that sum's delta function a Gaussian's standard deviation of 1.6 meV, which is four spacings of the lower half of the modes. The modes have Bose–Einstein statistics, and the structure is frozen at every temperature. Anharmonicity, the long free paths of sound waves, any electrons' heat and a film's interfaces are left out.", "known_error": "It usually reads low, and it failed its check on films. For about 55 bulk oxide glasses at room temperature, it gave a median 0.8 of the measured value, and 0.65 to 1.1 for eight in ten. About a quarter of those were measured as diffusivities, which we multiplied by our own heat capacities. For 19 oxide and nitride films the median was 0.8 too, but that range was 0.5 to 1.6, and it predicted the changes between one laboratory's films no better than assuming none. In–Zn and In–Ga–Zn oxides read 0.45 to 0.75, and no oxide of Hf or Zr could be checked. Other temperatures are nearly unchecked, and the cold values can be much lower still, as Si₃N₄'s was at 100 K.", "at_300_k_w_per_m_k": 1.11, "along_x_y_and_z_at_300_k_w_per_m_k": [1.15, 1.1, 1.08], "by_temperature_w_per_m_k": {"100 K": 0.469, "150 K": 0.707, "200 K": 0.882, "250 K": 1.01, "300 K": 1.11, "400 K": 1.24, "500 K": 1.32, "600 K": 1.38}}, "dielectric_response": {"method": "Perturbation theory in r²SCAN+rVV10 by our DFT code, on a shifted 2×2×2 mesh, with the ions' part from the harmonic modes at Γ. One soft mode can dominate that part in a cell.", "known_error": "These weren't themselves checked against measurements. In 356 oxide cells both constants were a median 2% above those of a method in VASP, whose static constant erred by about 25% against measured oxides. That one was 1.6 to 1.8 times too high for five of nine films with much La or Zr, and only 0.4 to 0.6 of the four highest measured constants, those of Nb₂O₅, SrTa₂O₆, LaLuO₃ and a bismuth borate.", "electronic_dielectric_constant": 2.84, "static_dielectric_constant": 6.41, "mean_born_charges_e": {"Mg": 2.07, "N": -2.11, "O": -1.8, "Si": 3.22}}, "run_times": ["r²SCAN+rVV10 relaxation, perturbation theory with a field and Allen–Feldman sums in our DFT code (99 atoms): 397 s on 16 vCPUs (AMD EPYC)."]}